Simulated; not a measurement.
{"formula": "Ca3CdN", "space_group": "Pm-3m", "property": "effective masses", "method": {"name": "r²SCAN without spin–orbit coupling or phonons, as the bare bands' conductivity masses, averaged over each edge's carriers at 300 K", "program": "The DFT code and BoltzTraP2 26.3.1", "known_error": "We have no test on magnets, whose masses depend strongly on the functional."}, "notes": ["The distance to the next band is the least at one k-point, among the states within 0.1 eV of the edge.", "The moments are held in their order, which a real crystal may have lost at 300 K. Another order, even of nearly the same energy, can halve or double a heavy mass.", "The remaining notes are on the crystal's structure and ground state.", "r²SCAN can choose the wrong magnetic order, or give one to a crystal that really has none."], "caution": "The crystal's structure or ground state is in some doubt; see the notes after the results.", "structure": {"cell": {"a": 4.923}, "sites": [["Ca", "3c", 0, 0.5, 0.5], ["Cd", "1a", 0, 0, 0], ["N", "1b", 0.5, 0.5, 0.5]], "relaxed_in": "r²SCAN", "starting_structure": "a calculated one from the Alexandria database"}, "values": {"electron_mass_mₑ": 0.44, "electron_density_of_states_mass_mₑ": 0.97, "effective_density_of_conduction_states_at_300_K_per_cm3": 2.4e+19, "distance_to_the_next_conduction_band_of_its_spin_eV": 0.14, "hole_mass_mₑ": 1.1, "hole_density_of_states_mass_mₑ": 4.8, "effective_density_of_valence_states_at_300_K_per_cm3": 2.6e+20, "distance_to_the_next_valence_band_of_its_spin_eV": 0.0}, "ground_state": {"method": "r²SCAN", "program": "dft", "energy_above_hull_meV_per_atom": 7, "magnetic_order": "antiferromagnetic"}, "notes_on_the_results": {"notes": ["The magnetic cell is twice as large as the crystal's primitive cell. That folds the bands, so the next band can be the same one, brought from another wavevector.", "The remaining notes are on the crystal's structure and ground state.", "In r²SCAN, a gap as narrow as this crystal's is often half the real one, or less."]}, "run_times": {"this_property": ["r²SCAN single point with band energies, 2 runs (10 atoms, 6×6×6 k-mesh, spin-polarised): 20 s (bands at 1 k-point) and 23 s (bands at 16 k-points) on 4 vCPUs (Intel Xeon).", "r²SCAN single point with band energies, 5 runs (10 atoms, 6×6×6 k-mesh, spin-polarised): from 12 s (bands at 92 k-points) to 48 s (bands at 320 k-points) on 16 vCPUs, summing to 2.2 min.", "BoltzTraP2, band interpolation and Boltzmann transport (10 atoms, 12 bands, 566 irreducible k-points): 24 s on 4 vCPUs (AMD EPYC).", "Together these used 40 vCPU-minutes."]}}